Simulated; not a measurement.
{"formula": "CdSnO3", "space_group": "R-3", "property": "phonon spectrum", "method": {"name": "harmonic phonons by finite displacements in r²SCAN", "program": "The DFT code for the forces and phonopy 4.13 for the interpolation, with our own scripts for the force constants and sums", "known_error": "In our tests of r²SCAN on insulators without moments, the highest optical frequency at Γ, without any longitudinal shift, was typically 1.3% from the measured one (91 crystals) and the entropy at 298 K 1.2% (62), with nine in ten within about 6 and 4%, but one soft polar mode was 30% too low."}, "notes": ["The force constants are from frozen waves at 4 distinct wavevectors, on a superlattice that is at least 10 Å across.", "The LO–TO splitting is from Born charges and ε∞ found by perturbation theory with r²SCAN.", "The sums over the modes are given whether or not the crystal survives to each temperature, and leave out anharmonicity and thermal expansion.", "An instability between the calculated wavevectors could be missed, as could a weak one to a uniform strain.", "The Debye temperature is that of a Debye spectrum with the same mean frequency, and can lie far from the usual one, which rests on the sound waves.", "The dispersion's lines are in the reciprocal axes of the conventional cell, and run from Γ up to the wave that doubles the primitive cell. A point with * is interpolated, which is least sure for the lowest branches, and can make a real mode imaginary. At ζ = 0 the longitudinal modes have their shift for that direction.", "Wavevectors q are in the reciprocal axes of the conventional cell.", "The values leave out spin–orbit coupling.", "The remaining notes are on the crystal's structure and ground state.", "The gap of an oxide of Zn, Cd, In or tetravalent Sn in r²SCAN is often half the real one."], "values": {"has_imaginary_modes": false, "highest_frequency_cm-1": 628, "optical_frequencies_at_gamma_cm-1": [109, 136, 136, 149, 149, 157, 161, 230, 230, 276, 276, 298, 298, 327, 342, 419, 419, 444, 444, 477, 500, 500, 539, 595, 602, 602, 623], "frequencies_at_zone_boundary_cm-1": {"q = (0, 0, 3/2)": [62, 62, 94, 96, 96, 130, 149, 165, 165, 172, 235, 235, 285, 285, 297, 297, 339, 356, 428, 428, 435, 435, 523, 523, 543, 582, 588, 588, 618, 627], "q = (1/2, 0, 1/2)": [72, 79, 82, 95, 115, 121, 144, 154, 163, 188, 217, 248, 265, 274, 302, 303, 320, 362, 437, 440, 453, 460, 488, 516, 525, 554, 609, 611, 620, 620], "q = (0, 1/2, 1)": [79, 87, 88, 94, 106, 121, 127, 150, 166, 182, 225, 244, 277, 287, 300, 306, 325, 333, 423, 452, 470, 480, 495, 525, 543, 561, 561, 613, 616, 623]}, "dispersion_cm-1": {"(ζ, 0, 0)": {"ζ = 0": [0, 0, 0, 109, 136, 136, 149, 154, 157, 161, 230, 230, 276, 276, 298, 327, 332, 342, 419, 419, 444, 477, 485, 500, 539, 595, 602, 602, 622, 623], "ζ = 3/4*": [61, 74, 91, 103, 114, 129, 137, 146, 163, 175, 233, 242, 274, 281, 299, 312, 324, 349, 429, 433, 452, 472, 505, 511, 546, 550, 591, 604, 619, 626], "ζ = 3/2": [79, 87, 88, 94, 106, 121, 127, 150, 166, 182, 225, 244, 277, 287, 300, 306, 325, 333, 423, 452, 470, 480, 495, 525, 543, 561, 561, 613, 616, 623]}, "(ζ, ζ, 0)": {"ζ = 0": [0, 0, 0, 109, 136, 136, 149, 154, 157, 161, 230, 230, 276, 276, 298, 327, 332, 342, 419, 419, 444, 477, 485, 500, 539, 595, 602, 602, 622, 623], "ζ = 1/3*": [75, 86, 92, 102, 103, 114, 129, 148, 159, 212, 213, 240, 278, 279, 290, 308, 318, 355, 422, 443, 465, 476, 501, 508, 530, 559, 587, 612, 618, 624], "ζ = 1/2": [79, 87, 88, 94, 106, 121, 127, 150, 166, 182, 225, 244, 277, 287, 300, 306, 325, 333, 423, 452, 470, 480, 495, 525, 543, 561, 561, 613, 616, 623]}, "(0, 0, ζ)": {"ζ = 0": [0, 0, 0, 109, 136, 136, 149, 149, 161, 202, 230, 230, 276, 276, 298, 298, 342, 356, 419, 419, 444, 444, 500, 500, 539, 582, 602, 602, 621, 623], "ζ = 3/4*": [40, 40, 80, 107, 115, 115, 154, 160, 160, 190, 232, 232, 279, 279, 299, 299, 341, 355, 421, 421, 443, 443, 509, 509, 541, 582, 596, 596, 618, 626], "ζ = 3/2": [62, 62, 94, 96, 96, 130, 149, 165, 165, 172, 235, 235, 285, 285, 297, 297, 339, 356, 428, 428, 435, 435, 523, 523, 543, 582, 588, 588, 618, 627]}}, "density_of_states": {"bin_width_cm-1": 40, "percent_of_modes": [0, 5, 12, 11, 5, 5, 7, 10, 5, 0, 4, 9, 7, 5, 5, 10]}, "mean_frequency_cm-1": 328, "mean_frequency_by_element_cm-1": {"Cd": 128, "Sn": 208, "O": 434}, "debye_temperature_of_the_mean_frequency_K": 629, "widest_gap_cm-1": 54, "branch_groups": [{"branches": 12, "range_cm-1": [0, 248], "kinetic_energy_percent": {"Cd": 48, "Sn": 37, "O": 16}}, {"branches": 6, "range_cm-1": [264, 362], "kinetic_energy_percent": {"O": 79, "Sn": 17}}, {"branches": 12, "range_cm-1": [416, 628], "kinetic_energy_percent": {"O": 95}}], "zero_point_energy_meV_per_atom": 61.0, "vibrational_free_energy_meV_per_atom": {"50 K": 61, "100 K": 59, "200 K": 48, "298 K": 30, "600 K": -64, "1000 K": -244}, "vibrational_entropy_J_per_K_mol_atoms": {"50 K": 1.8, "100 K": 6.0, "200 K": 14.5, "298 K": 21.6, "600 K": 36.9, "1000 K": 49.1}, "isochoric_heat_capacity_J_per_K_mol_atoms": {"50 K": 3.8, "100 K": 8.8, "200 K": 15.9, "298 K": 19.7, "600 K": 23.4, "1000 K": 24.4}, "isochoric_specific_heat_at_298_K_J_per_g_K": 0.353, "mean_on_site_force_constant_N_per_m": {"Cd": 135, "Sn": 410, "O": 197}, "rms_displacement_along_one_axis_at_298_K_Å": {"Cd": 0.082, "Sn": 0.065, "O": 0.082}, "rms_displacement_along_one_axis_at_0_K_Å": {"Cd": 0.037, "Sn": 0.031, "O": 0.055}, "rms_displacement_by_axis_at_298_K_Å": {"Cd": {"c": 0.086, "perpendicular to c": 0.079}, "Sn": {"c": 0.074, "perpendicular to c": 0.061}, "O": {"c": 0.088, "perpendicular to c": 0.079}}}, "structure": {"cell": {"a": 5.476, "c": 15.021}, "sites": [["Cd", "6c", 0, 0, 0.1343], ["Sn", "6c", 0, 0, 0.3458], ["O", "18f", 0.0202, 0.3847, 0.9235]], "relaxed_in": "r²SCAN", "starting_structure": "a calculated one from the Materials Project"}, "ground_state": {"method": "r²SCAN", "program": "dft", "energy_above_hull_meV_per_atom": 1, "magnetic_order": "none"}, "notes_on_the_results": {"notes": ["The optical frequencies at Γ are without the shift of the longitudinal modes, which takes none above the highest.", "The zone's boundary is listed only where a wave doubles the cell. The softest mode there has 60% of its kinetic energy on Sn, 21% on Cd and 18% on O, and moves the atoms mostly perpendicular to c. Sn moves furthest."]}, "run_times": {"this_property": ["r²SCAN single point, 11 runs (10 atoms, 200 k-points): 10 to 28 s each on 4 vCPUs (AMD EPYC), summing to 4.0 min.", "r²SCAN single point, 37 runs (20 atoms, 100 k-points): 12 to 21 s each on 16 vCPUs (AMD EPYC), summing to 9.3 min.", "r²SCAN DFPT permittivity and Born charges with their ground state (10 atoms, 5×5×5 k-mesh, further k-points of its own for the field's response): 23 s on 16 vCPUs (AMD EPYC).", "phonopy, phonon spectrum and thermal properties from given force constants (10 atoms): 5 s on 4 vCPUs (AMD EPYC).", "phonopy, phonon density of states from given force constants (10 atoms): 3 s on 4 vCPUs (AMD EPYC).", "phonopy, phonon dispersion from given force constants (10 atoms): 2 s on 4 vCPUs (AMD EPYC).", "Together these used 2.9 vCPU-hours."]}}